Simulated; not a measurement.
{"formula": "Na3PuSb2Te6", "space_group": "C2/m", "property": "orbital make-up of the electronic states", "method": {"name": "r²SCAN+rVV10, with Löwdin's projections of the states", "program": "our DFT code", "known_error": "In our tests on 61 crystals, our DFT code and VASP agreed within 0.05 eV on a centre and 1 point on a share nine times in ten, but another choice of orbitals often changes a share by 10 to 60% of itself, and typically moves a centre by 0.1 eV, or by 0.3 for an early metal's d and 0.7 for a metal's p."}, "notes": ["Our DFT code projects the states on free atoms' orbitals, made orthogonal by Löwdin's method, and our own script averages over energy, so counts and shares are approximate.", "A shell's centre is the mean energy of the middle 80% of its filled states, over all its element's atoms, and its marks are the means around their 10% and 90% points. Its count includes its share of the bonds, so a formally empty shell has one too.", "Energies are from the valence-band top, and states are counted down to −12 eV, or −17 for Pu 6d, Sb 5s, Sb 5p, Te 5s and Te 5p. A shell may have gaps between its marks, so its centre is a mean and needn't be a level. Weight in a distant band can pull a mark far out, and the centre too.", "In reality the 5f states of Pu are much changed by spin–orbit coupling and by correlation, which are left out, so their figures are only a rough guide.", "The shares of the highest filled and the lowest empty state are means over any states that are degenerate with them. Those within 0.3 eV can differ, since a flatter band nearby can outweigh that state.", "The rest of the states lies in shells that aren't named, such as most elements' outer s, or in no orbital, as between the atoms. Most metals' empty p shells aren't projected on, so their neighbours' counts and shares take in part of that weight.", "The d shell of Pu is wide enough to take in part of the neighbours' states, so its weight in the filled states can be too high.", "These states are calculated without spin–orbit coupling, which would split Sb 5p and Te 5p.", "The remaining notes are on the crystal's structure and ground state.", "A partly filled 5f shell has several states in r²SCAN, and a calculation can end in one that is up to 0.1 eV per atom above the lowest, with another gap and another ranking of the magnetic orders.", "With moments on an open 5f shell, the gap in r²SCAN+rVV10 was typically one to two thirds of HSE06's in our tests, both without spin–orbit coupling, which may narrow them.", "r²SCAN+rVV10 can choose the wrong magnetic order, or give one to a crystal that really has none."], "caution": "The crystal's structure or ground state is in some doubt; see the notes after the results.", "structure": {"cell": {"a": 7.667, "b": 13.313, "c": 7.867, "beta": 109.03}, "sites": [["Na", "2a", 0, 0, 0], ["Na", "4g", 0, 0.332, 0], ["Pu", "2d", 0, 0.5, 0.5], ["Sb", "4h", 0, 0.1671, 0.5], ["Te", "4i", 0.239, 0, 0.7388], ["Te", "8j", 0.2477, 0.3298, 0.7342]], "relaxed_in": "r²SCAN+rVV10", "starting_structure": "a calculated one from the Alexandria database"}, "values": {"filled_shells": {"Pu 6d": {"electrons_per_atom": 2.1, "centre_eV": null, "lower_mark_eV": null, "upper_mark_eV": -0.9}, "Pu 5f": {"electrons_per_atom": 5.4, "centre_eV": -0.74, "lower_mark_eV": -1.7, "upper_mark_eV": -0.2}, "Sb 5s": {"electrons_per_atom": 2.0, "centre_eV": -8.46, "lower_mark_eV": -11.9, "upper_mark_eV": -0.9}, "Sb 5p": {"electrons_per_atom": 2.6, "centre_eV": null, "lower_mark_eV": null, "upper_mark_eV": -2.3}, "Te 5s": {"electrons_per_atom": 1.8, "centre_eV": -10.64, "lower_mark_eV": -11.7, "upper_mark_eV": -8.1}, "Te 5p": {"electrons_per_atom": 4.6, "centre_eV": -2.07, "lower_mark_eV": -4.0, "upper_mark_eV": -0.8}}, "shares_within_0.3_eV_of_the_valence_band_top_percent": {"Pu 5f": 72, "Te 5p": 23, "Sb 5s": 3, "Pu 6d": 1, "Sb 5p": 1, "the rest": 1}, "shares_within_0.3_eV_of_the_conduction_band_bottom_percent": {"Pu 5f": 85, "Te 5p": 10, "Sb 5p": 2, "the rest": 2}, "shares_of_the_highest_filled_state_percent": {"Te 5p": 62, "Pu 5f": 26, "Sb 5s": 10, "Sb 5p": 1, "the rest": 2}, "shares_of_the_lowest_empty_state_percent": {"Pu 5f": 86, "Te 5p": 9, "Sb 5p": 3, "the rest": 2}, "other_spins_edge_below_the_valence_band_top_eV": 0.2, "other_spins_edge_above_the_conduction_band_bottom_eV": 0.7, "top_and_bottom_have_opposite_spins": false}, "ground_state": {"method": "r²SCAN+rVV10", "program": "our DFT code", "energy_above_hull_meV_per_atom": 5, "magnetic_order": "ferromagnetic", "kind_of_order_is_decided_in_this_method": false}, "notes_on_the_results": {"notes": ["Part of Pu 6d lies far down, among the s bands, which pull its lower mark down to −10.9 eV, and can pull its centre too, which comes out at −3.80 eV, so neither is given as a value.", "Part of Sb 5p lies far down, among the s bands, which pull its lower mark down to −8.9 eV, and can pull its centre too, which comes out at −3.85 eV, so neither is given as a value.", "The remaining notes are on the crystal's structure and ground state.", "The ground state's moments on plutonium are the spins alone, without the orbital moments that spin–orbit coupling brings. The real moments on plutonium, and their order, may be quite different, or they may vanish.", "The magnetic order is undecided, since the states that were compared may fill their orbitals differently."]}, "run_times": {"this_property": ["Our DFT code, r²SCAN+rVV10 single point with density of states (12 atoms, 100 k-points, 648-point k-mesh for the density of states, spin-polarised): 4.5 min on 16 vCPUs (Intel Xeon)."]}}